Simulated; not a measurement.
{"formula": "Sc2ZrNi4Si4", "space_group": "Immm", "property": "plasma frequency and Fermi velocity", "method": {"name": "r²SCAN", "program": "The DFT code and BoltzTraP2 26.3.1", "known_error": "In our tests on 28 metals, its plasma frequencies missed the measured ones by 13% in the median and were mostly too high, most of all in the magnets Fe and FeSn, at 1.7 and 2.6 times the measured."}, "notes": ["BoltzTraP2 interpolated the bands from 5617 irreducible k-points. The sums over the Fermi surface are at 300 K, without spin–orbit coupling. The plasma frequency is Drude's, unscreened. All electrons are taken to have one mean free path λ, which isn't calculated. Correlations that make electrons heavier are left out."], "structure": {"cell": {"a": 3.821, "b": 6.41, "c": 12.604}, "sites": [["Sc", "4i", 0, 0, 0.3737], ["Zr", "2b", 0, 0.5, 0.5], ["Ni", "8l", 0, 0.197, 0.1776], ["Si", "4g", 0, 0.3064, 0], ["Si", "4j", 0.5, 0, 0.2185]], "relaxed_in": "r²SCAN", "starting_structure": "a calculated one from the Open Quantum Materials Database"}, "values": {"plasma_frequency_eV": 2.84, "rms_fermi_velocity_1e5_m_per_s": 2.94, "resistivity_times_mean_free_path_1e-16_ohm_m2": 20.1, "lowest_plasma_frequency_eV": 2.3, "highest_plasma_frequency_eV": 3.6, "resistivity_times_mean_free_path_along_best_axis_1e-16_ohm_m2": 14.3, "resistivity_times_mean_free_path_along_worst_axis_1e-16_ohm_m2": 28.6}, "ground_state": {"method": "r²SCAN", "program": "dft", "energy_above_hull_meV_per_atom": 0, "magnetic_order": "none"}, "notes_on_the_results": {"notes": ["The plasma frequency is 3.60 eV along a, 2.43 along c and 2.30 along b, with a root mean square of 2.84. On their own k-mesh, these sums have 0.50 states per eV and atom at the Fermi level.", "The resistivity times λ is 14.3 × 10⁻¹⁶ Ω m² along a, 22.4 along c and 28.6 along b, with a harmonic mean of 20.1."]}, "run_times": {"this_property": ["r²SCAN single point with band energies, 14 runs (11 atoms, 288 k-points): from 9 s (bands at 249 k-points) to 27 s (bands at 1,123 k-points) on 16 vCPUs (AMD EPYC), summing to 4.2 min.", "BoltzTraP2, band interpolation and Boltzmann transport, 4 runs (11 atoms, 6 bands): from 3 s (93 irreducible k-points) to 14 s (1,737 irreducible k-points) on 4 vCPUs (Intel Xeon), summing to 26 s.", "BoltzTraP2, band interpolation and Boltzmann transport (11 atoms, 6 bands, 5,617 irreducible k-points): 1.9 min on 32 vCPUs (AMD EPYC).", "Together these used 2.1 vCPU-hours."]}}